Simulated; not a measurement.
{"formula": "Ba4Sr5Ca2", "space_group": "C2/m", "property": "a calculation that gave no result", "of": {"calculation": "small strains"}, "method": {"name": "small strains, for the crystal as relaxed in r²SCAN", "program": "The DFT code for the ground state"}, "caution": "The crystal's structure or ground state is in some doubt; see the notes after the results.", "structure": {"cell": {"a": 29.381, "b": 4.107, "c": 10.566, "beta": 94.03}, "sites": [["Ba", "4i", 0.226, 0, 0.82], ["Ba", "4i", 0.459, 0, 0.6436], ["Sr", "2a", 0, 0, 0], ["Sr", "4i", 0.3192, 0, 0.5348], ["Sr", "4i", 0.3702, 0, 0.9425], ["Ca", "4i", 0.0892, 0, 0.7073]], "relaxed_in": "r²SCAN", "starting_structure": "a calculated one from the Alexandria database"}, "ground_state": {"method": "r²SCAN", "program": "dft", "energy_above_hull_meV_per_atom": 58, "magnetic_order": "antiferromagnetic"}, "notes_on_the_results": {"notes": ["A strained cell's calculation didn't finish.", "The remaining notes are on the crystal's structure and ground state.", "DFT often gives a metal weak moments that the real one lacks, so this one's may not be real.", "In its magnetic order, a distortion shifts atoms by up to 0.04 Å, which is averaged out in the structure that is given."]}, "run_times": {"this_calculation": ["r²SCAN relaxation in a fixed cell for the elastic constants, 5 runs (44 atoms, 242 k-points, spin-polarised): from 11 min (5 steps) to 27 min (15 steps) on 32 vCPUs, summing to 85 min.", "r²SCAN relaxation in a fixed cell for the elastic constants, with its SCF unconverged, 2 runs (44 atoms, 242 k-points, spin-polarised): 96 min to 3.4 h each on 32 vCPUs (Intel Xeon).", "r²SCAN relaxation in a fixed cell for the elastic constants, out of memory (44 atoms, 242 k-points, spin-polarised): 40 s on 16 vCPUs (Intel Xeon).", "Together these used 206 vCPU-hours."]}}